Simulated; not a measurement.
{"formula": "Cd2Re2O7", "space_group": "Fd-3m", "property": "relaxed structure and formation energy", "method": {"name": "r²SCAN", "program": "dft", "known_error": "On oxides and halides in our tests, it missed measured formation enthalpies by 0.07 eV per atom and volumes by 1% on average. Its competing phases and elements may have used any of our builds. Put on one zero, their energies agreed within 0.13 meV per atom in nine of ten, but about one magnetic run in fifty ended in another state."}, "notes": ["A learned potential took the relaxation's first steps, and DFT finished it. No distortion of lower symmetry was looked for, except any that an order of spins or orbitals brings, so the crystal may be unstable against one.", "The values with spin–orbit coupling rest on a further run, with no atom moved and the spins started along c. All the others leave it out.", "The hull is built from a list of measured and predicted phases of these elements, in the same method. Most of those were relaxed by a learned potential and then loosely by DFT, which in a few left the potential's cell as it was.", "In our tests the cohesive energies of 22 transition metals missed by 0.4 eV per atom on average, and a compound carries its elements' errors in proportion.", "The states at the Fermi level are averaged over about 0.1 eV.", "A label such as O1 counts that element's sites, in the structure's order.", "The formation energy is relative to hcp Cd, hcp Re and O₂ molecules.", "Our list of phases has no other structure of this formula, so none was compared.", "Without a U, r²SCAN can turn an insulating oxide or halide with moments into a metal.", "The magnetic orders were compared without spin–orbit coupling, which is strong on Re, and can change which is lowest.", "r²SCAN can give a metal moments that are too large, or that the real one lacks, and can choose the wrong order."], "caution": "Some of these results are doubtful; see the notes after them.", "structure": {"origin_choice": 2, "cell": {"a": 10.232}, "sites": [["Cd", "16c", 0, 0, 0], ["Re", "16d", 0.5, 0.5, 0.5], ["O", "8a", 0.125, 0.125, 0.125], ["O", "48f", 0.4319, 0.125, 0.125]], "relaxed_in": "r²SCAN", "before_relaxation": {"source": "a measured one from the Crystallography Open Database", "space_group": "Fd-3m", "origin_choice": 2, "cell": {"a": 10.219}, "sites": [["Cd", "16c", 0, 0, 0], ["Re", "16d", 0.5, 0.5, 0.5], ["O", "8a", 0.125, 0.125, 0.125], ["O", "48f", 0.4411, 0.125, 0.125]]}}, "values": {"formation_energy_eV_per_atom": -1.549, "energy_above_hull_meV_per_atom": 0, "cohesive_energy_eV_per_atom": 4.92, "band_gap_eV": 0.0, "states_at_fermi_level_per_eV_per_atom": 0.23, "unenhanced_sommerfeld_coefficient_mJ_per_K2_per_mol_of_atoms": 0.54, "density_g_per_cm3": 8.79, "volume_Å3_per_atom": 12.17, "magnetic_order": "antiferromagnetic", "kind_of_order_is_decided_in_this_method": true, "net_moment_μB_per_formula_unit": 0.0, "formation_energy_with_spin_orbit_eV_per_atom": -1.541, "band_gap_with_spin_orbit_eV": 0.0, "states_at_fermi_level_with_spin_orbit_per_eV_per_atom": 0.23, "dimensions_of_bonding": 3, "is_polar": false, "nearest_neighbours_Å": {"Re–O": 1.94, "Cd–O": 2.22}, "neighbours": {"Cd": "8 O (2 at 2.22 and 6 at 2.60 Å, the nearest two 180° apart)", "Re": "6 O at 1.94 Å [ReO₆ octahedron]", "O1": "4 Cd at 2.22 Å", "O2": "2 Re at 1.94 Å (138° apart) and 2 Cd at 2.60 Å"}, "shortest_distances_of_other_pairs_Å": {"Cd–Cd": 3.62, "Cd–Re": 3.62, "Re–Re": 3.62}, "lowest_mixture_of_other_formulas": [{"formula": "CdO", "space_group": "Fm-3m", "share_of_atoms": 0.364, "formation_energy_eV_per_atom": -1.257, "structure_is_from": "the Materials Project"}, {"formula": "ReO3", "space_group": "Pm-3m", "share_of_atoms": 0.364, "formation_energy_eV_per_atom": -1.765, "structure_is_from": "the Materials Project"}, {"formula": "ReO2", "space_group": "Pbcn", "share_of_atoms": 0.273, "formation_energy_eV_per_atom": -1.644, "structure_is_from": "the Materials Project"}], "energy_above_that_mixture_meV_per_atom": -2}, "measured": ["Measured at an unlisted temperature: a = 10.219 Å (Donohue et al., Inorganic Chemistry 4, 1152, 1965; COD 4344503). The relaxed volume is 0.4% larger. In the measured cell, the relaxed fractional coordinates put every atom within 0.10 Å of its measured place.", "The measured pressure of the first change of structure is 14 GPa, to a rhombohedral phase, at room temperature (quoted by Yamaura et al., arXiv:1612.04577, 2016).", "The measured linear thermal expansion is 4.9 × 10⁻⁶/K, at room temperature, by x-ray diffraction, on a powder (Hanawa et al., arXiv:cond-mat/0109050, 2001).", "The measured highest Raman-active phonon that isn't an LO mode is 678 cm⁻¹, at 297 K, by Raman scattering, on a single crystal (Matsubayashi et al., arXiv:1804.10487, 2018).", "The measured resistivity is 320 μΩ cm, at 300 K, by the four-probe method, on a single crystal (Hiroi and Hanawa, arXiv:cond-mat/0111126, 2001).", "Another published value of the resistivity is 406 μΩ cm, at 300 K, by a four-probe technique, on a single crystal (Jin et al., arXiv:cond-mat/0108402, 2001).", "Measured: Sommerfeld coefficient 2.75 mJ/(K²·mol of atoms).", "Measured: band gap 0 eV (pyrochlore, a metal, no gap).", "Measured: density 8.82 g/cm³ (pyrochlore, single crystal, pycnometry).", "Measured: volume 12.13 Å³/atom (diffraction)."], "notes_on_the_results": {"notes": ["Through its 8 O, Cd shares edges with 6 Cd and 6 Re. Through its 6 O, Re shares edges with 6 Cd, and corners with 6 Re (Re–O–Re 138°).", "The relaxed crystal is itself among the listed phases, one from the Materials Project, and the Materials Project or the COD lists a sample in its space group.", "The Re ions lie on a symmetry axis and, by a rough count from the net moment, may have their d level partly filled, and no run started from a Jahn–Teller distortion that alternates from ion to ion. So r²SCAN could have missed a gap that needs such a distortion, or an order of the orbitals or charges.", "In its magnetic order, a distortion shifts atoms by up to 0.05 Å, which is averaged out in the structure that is given. Before that averaging, 3/4 of Re has 6 O (4 at 1.94 and 2 at 1.95 Å) and 1/4 has 6 O (3 at 1.92 and 3 at 1.93 Å)."]}, "run_times": {"relaxation_and_ground_state": ["r²SCAN single point (22 atoms, 4×4×4 k-mesh, spin-polarised): 15 s on 4 vCPUs (AMD EPYC).", "r²SCAN single point, 2 runs (22 atoms, spin-polarised): 11 s (7×7×7 k-mesh) and 13 s (8×8×8 k-mesh) on 16 vCPUs (AMD EPYC).", "r²SCAN relaxation (22 atoms, 5×5×5 k-mesh, spin-polarised, 4 steps): 11 s on 16 vCPUs (Intel Xeon).", "r²SCAN single point, 3 runs (22 atoms, light settings): from 9 s (5×5×5 k-mesh) to 13 s (128 k-points, spin-polarised) on 4 vCPUs (AMD EPYC), summing to 35 s.", "r²SCAN single point, 7 runs (spin-polarised): from 10 s (22 atoms, 5×5×5 k-mesh, light settings) to 1.8 min (44 atoms, 256 k-points) on 16 vCPUs (AMD EPYC), summing to 4.0 min.", "r²SCAN relaxation, 2 runs (44 atoms, spin-polarised): 73 s (108 k-points, 7 steps) and 83 s (72 k-points, 10 steps) on 16 vCPUs (AMD EPYC).", "r²SCAN single point with band energies (44 atoms, 256 k-points, bands at 68 k-points, spin-polarised): 3.0 min on 16 vCPUs (AMD EPYC).", "r²SCAN single point with density of states (44 atoms, 32 k-points, 256-point k-mesh for the density of states, spin-polarised): 50 s on 16 vCPUs (AMD EPYC).", "r²SCAN+SOC single point with density of states (44 atoms, 32 k-points, 256-point k-mesh for the density of states): 5.4 min on 16 vCPUs (AMD EPYC).", "Together these used 4.5 vCPU-hours."]}}